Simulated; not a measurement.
{"formula": "WSb3(PO4)6", "space_group": "R3", "property": "band gap and magnetic moments under pressure", "method": {"name": "r²SCAN+U (U = 3 eV on W), from cells of slightly less and more volume with the shape and atoms relaxed, at 0 K", "program": "dft", "known_error": "In our tests of r²SCAN on nine mostly stiff crystals without moments, the gap's dE/d ln V was on average 1.0 eV from the measured one and its dE/dP 7 meV per GPa, though a soft crystal's error per GPa can be many times that, and those tests say nothing of a magnet's slopes."}, "notes": ["The slopes leave out spin–orbit coupling, which can change them.", "The remaining notes are on the crystal's structure and ground state.", "r²SCAN+U can choose the wrong magnetic order, or give one to a crystal that really has none."], "caution": "The crystal's structure or ground state is in some doubt; see the notes after the results.", "structure": {"cell": {"a": 8.547, "c": 22.842}, "sites": [["W", "3a", 0, 0, 0.0037], ["Sb", "3a", 0, 0, 0.2113], ["Sb", "3a", 0, 0, 0.497], ["Sb", "3a", 0, 0, 0.7106], ["P", "9b", 0.013, 0.2836, 0.1068], ["P", "9b", 0.0391, 0.6699, 0.2692], ["O", "9b", 0.0506, 0.2092, 0.1634], ["O", "9b", 0.1017, 0.2537, 0.7672], ["O", "9b", 0.0675, 0.203, 0.0539], ["O", "9b", 0.0488, 0.8076, 0.5455], ["O", "9b", 0.1828, 0.7504, 0.3155], ["O", "9b", 0.1717, 0.7125, 0.9263], ["O", "9b", 0.1789, 0.7174, 0.6255], ["O", "9b", 0.1458, 0.4864, 0.1062]], "relaxed_in": "r²SCAN+U (U = 3 eV on W)", "starting_structure": "a calculated one from the Materials Project"}, "values": {"gap_slope_with_pressure_meV_per_GPa": -35.9, "gap_slope_with_log_volume_eV": 1.99, "least_direct_gap_slope_with_log_volume_eV": 7.09, "log_moment_slope_with_log_volume": null, "hydrostatic_bulk_modulus_GPa": 55.4}, "ground_state": {"method": "r²SCAN+U", "program": "dft", "energy_above_hull_meV_per_atom": 45, "band_gap_eV": 0.49, "band_gap_with_spin_orbit_eV": 0.47, "magnetic_order": "ferromagnetic", "kind_of_order_is_decided_in_this_method": false}, "notes_on_the_results": {"notes": ["With 2% less and more volume (steps of 0.02 in ln V), and the shape and atoms relaxed, in the same magnetic order, the pressure changes by +1.10 and −1.12 GPa, which is a bulk modulus of 55.4 GPa. Each 1% of volume changes a by 0.50% and c by 0.00%.", "The r²SCAN+U gap changes by −42 meV when squeezed and by +38 meV when stretched, so dE/d ln V is 1.99 eV and dE/dP is −35.9 meV per GPa.", "The least direct gap changes by −139 meV when squeezed and by +144 meV when stretched, so its dE/d ln V is 7.09 eV and its dE/dP is −128.0 meV per GPa.", "The moments are too weak for a slope, at 0.033 μB per atom. From the squeezed cell to the stretched one, the integral of the spin density's size is 0.033, 0.033 and 0.033 μB per atom.", "The remaining notes are on the crystal's structure and ground state.", "The crystal's relaxation moved far from the starting structure.", "Started from a learned potential's guess instead, DFT relaxes the crystal into another form, with space group P1 and 13.77 Å³ per atom, which is 23 meV per atom lower, and which the energy above the hull doesn't count.", "The magnetic order is undecided, since the lowest states are too close to rank with confidence. The spins lie 8.5 Å or more apart and hardly couple, so they would be paramagnetic at all but the lowest temperatures.", "The gap depends on the order: in r²SCAN+U and on the same k-points, another state, with opposed spins and no net moment, has a gap that is 0.07 eV wider.", "Where a spin is spread over several atoms, as here, the gap in r²SCAN+U was mostly from a tenth to nearly all of HSE06's in our tests."]}, "run_times": {"this_property": ["r²SCAN+U relaxation in a fixed cell, 7 runs (34 atoms, 98 k-points, spin-polarised): from 67 s (10 steps) to 6.0 min (11 steps) on 16 vCPUs, summing to 20 min.", "r²SCAN+U single point with band energies, 3 runs (34 atoms, 98 k-points, spin-polarised): from 27 s (bands at 32 k-points) to 85 s (bands at 33 k-points) on 16 vCPUs (AMD EPYC), summing to 2.4 min.", "Together these used 6.0 vCPU-hours."]}}